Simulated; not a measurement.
{"formula": "V5Se4", "space_group": "C2/m", "property": "dilute substitutional solute", "of": {"solute": "Si"}, "method": {"name": "r²SCAN supercell, relaxed in a fixed cell and corrected for its strain", "program": "dft", "known_error": "In pure non-magnetic metals, plain r²SCAN missed 22 measured heats of solution by 0.13 eV on average and up to 0.5, 32 changes of volume by 0.6 Å³ and up to 3.8, with transition metals' the worst, and 18 bindings with a vacancy by 0.07 eV and up to 0.2, and all three heats at saturation were 0.3 to 0.7 eV too high; no compound was checked; no magnet was checked in this functional."}, "notes": ["One atom of Si took the place of one of Se or V in an antiferromagnetic supercell of 54 atoms that repeats every 9.8 Å, and the atoms were relaxed in the fixed cell. Each of five unlike sites was calculated.", "An element's sites are numbered in the order in which the structure lists them.", "The remaining notes are on the crystal's structure and ground state.", "r²SCAN can give a metal moments that are too large, or that the real one lacks, and can choose the wrong order.", "r²SCAN's large moments on V made several metals' volumes over 5% too large in our tests."], "caution": "Some of these results are doubtful; see the notes after them.", "structure": {"cell": {"a": 12.832, "b": 3.817, "c": 9.035, "beta": 131.63}, "sites": [["V", "2a", 0, 0, 0], ["V", "4i", 0.3078, 0, 0.6912], ["V", "4i", 0.4053, 0, 0.0727], ["Se", "4i", 0.0652, 0, 0.339], ["Se", "4i", 0.2628, 0, 0.1903]], "relaxed_in": "r²SCAN", "starting_structure": "a calculated one from the Materials Project"}, "values": {"replaces": "Se", "site": ["Se", "4i", 0.0652, 0, 0.339], "heat_of_solution_from_its_element_eV": 0.16, "chemical_potential_of_the_replaced_atom_for_that_heat_from_its_element_eV": -2.12, "heat_of_solution_at_saturation_eV": 2.26, "change_of_volume_Å3_per_solute_atom": -3.5, "solute_moment_μB": 0.1}, "ground_state": {"method": "r²SCAN", "program": "dft", "energy_above_hull_meV_per_atom": 63, "magnetic_order": "antiferromagnetic"}, "notes_on_the_results": {"notes": ["Its heat of solution on Se1 is 0.16 eV, counted from Si (space group Fd-3m). By these energies the host lies above a mixture of other phases, and so can't grow in equilibrium. The conditions that those would set stand in for its growth, with a chemical potential, counted from the element at 0 K, of −2.12 eV for Se. The heat would be 0.35 eV on Se2, 1.68 eV on V1, 2.66 eV on V3 and 2.95 eV on V2. At saturation the heat on Se1 is 2.26 eV, with chemical potentials, counted from the elements at 0 K, of −2.11 eV for Si and −2.12 eV for Se, in equilibrium with elemental V, solid VSe from the Materials Project and solid V₁₃Si₃ from our own calculations. That heat depends on how stable solid V₁₃Si₃ really is, for which only a predicted structure was used. The higher the heat at saturation, the less dissolves. The host lies 63 meV per atom above its competing phases of other formulas, and is taken as level with them for the chemical potentials, which is a convention: setting them by the host and some of those phases could move a heat by many times that much.", "With the Si on Se1, relaxing moves the nearest atoms: 6 V by up to 0.10 Å inwards. The Si ends 0.07 Å off the site, and as nearest neighbours has 6 V at 2.48 to 2.59 Å. By the cell's stress and the host's bulk modulus, each atom of Si would shrink the crystal by 3.5 Å³, or 19% of a mean atom's volume. The Si has a moment of 0.12 μB. A real solute's may fluctuate or be screened, which this calculation can't show, and its size and heat depend on it. The cell has a net moment of 0.81 μB, along the solute's.", "On Se2 the Si would change the volume by −4.0 Å³, has next to no moment, and has 6 V at 2.52 to 2.63 Å. On V1 it would change the volume by −1.9 Å³, has next to no moment, and has 8 V at 2.47 to 2.88 Å and 4 Se at 2.66 to 2.72 Å. On V3 it would change the volume by +5.6 Å³, ends 0.58 Å off the site, has a moment of 0.18 μB, and has 4 V at 2.31 to 2.42 Å. On V2 it would change the volume by +7.6 Å³, has next to no moment, and has 4 V at 2.62 to 2.81 Å and 5 Se at 2.69 to 2.92 Å.", "No site between the atoms was calculated. Each cell was relaxed again after the Si had been pushed 0.3 Å off its place, so that no symmetry could hold it. That gained no more than 0.02 eV. A lower form may still have been missed. Zero-point motion and the entropy of vibrations are left out.", "Only the neutral solute was calculated. The host's bands only touch or overlap slightly, so the real crystal may have a gap, and a charged solute may then cost less.", "The remaining notes are on the crystal's structure and ground state.", "The crystal's relaxation began in space group I4/m with 9 atoms in the primitive cell, and didn't keep that symmetry.", "The ground state's bands, in r²SCAN, touch or overlap only slightly, and that functional can close a real gap."]}, "run_times": {"this_property": ["Choice of a supercell: 3 s on 16 vCPUs (AMD EPYC).", "r²SCAN single point (18 atoms, 450 k-points, spin-polarised): 79 s on 16 vCPUs (AMD EPYC).", "r²SCAN single point, 7 runs (spin-polarised): from 71 s (18 atoms, 450 k-points) to 10 min (54 atoms, 150 k-points) on 16 vCPUs (AMD EPYC), summing to 44 min.", "r²SCAN relaxation in a fixed cell, 15 runs (54 atoms, 18 k-points, spin-polarised): from 81 s (5 steps) to 5.3 min (17 steps) on 16 vCPUs, summing to 40 min.", "Together these used 23 vCPU-hours.", "Its runs, timed or not, include those on the perfect crystal, but not any shared ones behind its elements' energies and its competing phases."]}}